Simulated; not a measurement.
{"formula": "SrIrIn", "space_group": "Pnma", "property": "Mössbauer parameters", "of": {"nucleus": "193Ir"}, "method": {"name": "r²SCAN", "program": "dft", "known_error": "These runs use's own PAW data, which differ from the ground state's."}, "notes": ["Spin–orbit coupling is left out, which can move the gradients at and beside Ir and In. In our tests it moved some heavy elements' by next to nothing, and Bi's in Bi₂Se₃ by over half.", "Where the asymmetry is near 1, the signs and Vzz's axis say little."], "caution": "The crystal's structure or ground state is in some doubt; see the notes after the results.", "values": {"sites": {"Ir": {"isomer_shift_mm_per_s": 0.83, "quadrupole_splitting_mm_per_s": 1.89, "Vzz_1e21_V_per_m2": 10.8, "asymmetry": 0.92, "Vzz_axis": "at 85° to its shortest bond (to In)"}}}, "structure": {"cell": {"a": 7.629, "b": 4.506, "c": 8.307}, "sites": [["Sr", "4c", 0.0211, 0.25, 0.1783], ["Ir", "4c", 0.2895, 0.25, 0.8844], ["In", "4c", 0.1518, 0.25, 0.5714]], "relaxed_in": "r²SCAN", "starting_structure": "a calculated one from the Alexandria database"}, "ground_state": {"method": "r²SCAN", "program": "dft", "energy_above_hull_meV_per_atom": 51, "magnetic_order": "none"}, "notes_on_the_results": {"notes": ["The parameters are for atoms at rest. Velocities are for the γ ray of 73 keV. The splitting has the sign of eQVzz, for the ground level's tabulated quadrupole moment Q of +751 mb (Stone, IAEA, INDC(NDS)-0833, 2021).", "By Löwdin's projections in the DFT code, Ir's d orbitals hold 8.32 electrons, and dxy + dx²−y² − (dxz + dyz)/2 − dz² is −0.07, with z along the axis of Vzz. These counts move charge from anions to cations, so they compare only between sites with like neighbours, and to about 0.03 electron. A positive imbalance makes Vzz more positive, but uneven p orbitals, which aren't counted, often outweigh it.", "The isomer shift is against Ir metal, from the density at the nucleus by a straight line that is fitted to the measured shifts of 7 sites. So few sites make the known error itself unsure, and five of them are complex ions, which we calculated in salts of our own choice.", "The remaining notes are on the crystal's structure and ground state.", "Another structure of this formula, one built by analogy with a form of SrHgIn, in space group C2/m, lies 38 meV per atom below the crystal."]}, "run_times": {"this_property": ["r²SCAN single point with electric field gradients (12 atoms, 660 k-points): 97 s on 4 vCPUs (Intel Xeon).", "r²SCAN single point with electric field gradients on a coarser k-mesh as a check (12 atoms, 320 k-points): 75 s on 4 vCPUs (Intel Xeon).", "r²SCAN single point (12 atoms, 320 k-points): 22 s on 16 vCPUs (Intel Xeon).", "Together these used 17 vCPU-minutes."]}}